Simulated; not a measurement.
{"material": "amorphous Hf₅₉Al₃₄Ti₇ oxide", "nominal_atomic_percent": {"Al": 12.01, "Hf": 20.85, "O": 64.66, "Ti": 2.47}, "how_its_cells_were_made": "The learned potential PET-MAD-S 1.6 cooled 6 melts of about 100 atoms (starting temperature 4100 to 4400 K) at 90 to 98 K/ps, with its pressure corrected to DFT's, to 45% of their starting temperature, and then to 300 K in a few ps. VASP, in r²SCAN+rVV10 without spin, then relaxed each glass's atoms and volume at 0 K. Springs kept the hot anions from pairing. So fast a quench leaves more disorder than a real glass has, and the composition may really crystallise or unmix.", "cell": "Number 6 of 6. One cell's values scatter about the glass's.", "atoms_in_the_cell": {"Al": 12, "Hf": 21, "O": 66, "Ti": 3}, "structure": {"method": "A learned potential's quench, last relaxed in r²SCAN+rVV10 by our DFT code.", "cubic_cell_side_angstrom": 10.611, "positions_angstrom": {"Al": [[8.56, 8.49, 0.53], [1.92, 0.97, 8.61], [7.27, 4.19, 2.16], [6.96, 10.36, 7.13], [0.01, 10.2, 2.47], [3.19, 7.7, 3.44], [5.89, 7.43, 1.92], [7.0, 5.74, 10.41], [3.69, 0.47, 4.04], [9.9, 3.81, 3.96], [8.76, 1.57, 1.88], [1.4, 5.21, 1.84]], "Hf": [[5.12, 1.72, 1.6], [7.33, 6.47, 4.51], [2.86, 6.36, 6.28], [4.36, 4.29, 4.05], [7.35, 3.01, 9.13], [6.9, 0.16, 10.14], [10.57, 6.51, 4.84], [9.24, 9.61, 5.19], [6.87, 9.95, 3.25], [8.43, 7.1, 8.14], [0.63, 1.49, 5.59], [3.89, 6.46, 9.75], [4.52, 2.17, 6.69], [1.82, 2.4, 2.04], [10.11, 9.83, 8.13], [0.73, 6.23, 9.35], [4.33, 9.21, 8.07], [3.35, 9.52, 0.56], [5.75, 5.24, 7.12], [3.0, 3.54, 9.77], [10.47, 2.52, 10.12]], "O": [[0.48, 10.18, 4.26], [8.39, 9.05, 7.25], [2.54, 5.34, 0.17], [7.46, 1.05, 8.32], [2.01, 7.88, 10.36], [5.73, 3.47, 2.65], [8.13, 7.06, 10.19], [5.53, 6.36, 0.46], [4.42, 8.36, 9.88], [0.62, 3.7, 1.1], [9.66, 0.53, 6.42], [1.95, 6.91, 2.36], [9.3, 3.23, 8.51], [7.22, 6.71, 6.56], [4.21, 2.39, 4.72], [7.47, 4.21, 0.41], [2.55, 0.72, 5.39], [0.09, 8.5, 6.23], [7.02, 8.77, 1.37], [7.13, 0.84, 1.69], [10.28, 7.97, 8.93], [6.24, 8.04, 3.66], [0.15, 0.76, 9.16], [5.99, 2.06, 10.27], [3.34, 2.13, 8.25], [4.53, 4.66, 9.01], [1.04, 5.34, 6.15], [0.98, 4.14, 9.09], [1.36, 10.41, 7.23], [1.58, 9.59, 1.7], [1.11, 2.45, 7.28], [2.67, 4.15, 2.84], [10.53, 1.17, 1.61], [5.34, 0.49, 3.42], [2.36, 6.36, 8.26], [3.2, 0.94, 2.36], [1.85, 1.87, 10.33], [6.28, 9.46, 8.59], [7.16, 5.27, 8.69], [6.11, 4.93, 5.06], [5.02, 10.56, 0.54], [8.68, 9.8, 9.99], [7.24, 10.15, 5.3], [9.93, 3.18, 5.7], [9.87, 8.71, 1.68], [8.88, 0.0, 3.24], [8.62, 1.95, 0.06], [3.23, 9.34, 4.16], [9.84, 5.74, 7.9], [0.12, 6.24, 0.68], [0.67, 2.48, 3.77], [5.13, 0.25, 6.86], [3.89, 4.53, 6.26], [1.78, 7.47, 4.77], [8.92, 5.23, 4.73], [4.2, 8.13, 1.95], [7.05, 5.92, 2.5], [4.73, 6.92, 7.68], [3.03, 10.27, 9.21], [0.27, 5.22, 3.32], [3.71, 2.95, 0.88], [6.11, 3.16, 7.38], [3.93, 6.32, 4.34], [3.09, 8.45, 6.66], [8.99, 7.77, 4.35], [8.63, 3.16, 2.79]], "Ti": [[10.58, 3.93, 7.26], [1.86, 9.36, 5.62], [0.93, 7.85, 1.21]]}}, "density": {"method": "The volume that VASP's r²SCAN+rVV10 gave after the learned potential's quench.", "known_error": "It was 4% from the measured density (root mean square) in 45 oxide glasses and dense films.", "g_per_cm3": 7.33}, "thermal_conductivity": {"method": "Calculated by the harmonic theory of Allen and Feldman, in r²SCAN+rVV10 without spin, by our plane-wave PAW DFT code. That relaxed the cell's atoms again at its volume, to 0.003 eV/Å, and found its force constants by perturbation theory, at 500 eV and Γ. They were interpolated to 4×4×4 wavevectors, with the long-ranged forces of the Born charges. A mode's diffusivity sums its couplings to the others by the heat flux, and we gave that sum's delta function a Gaussian's standard deviation of 1.3 meV, which is four spacings of the lower half of the modes. The modes have Bose–Einstein statistics, and the structure is frozen at every temperature. Anharmonicity, the long free paths of sound waves, any electrons' heat and a film's interfaces are left out.", "known_error": "It usually reads low, and it failed its check on films. For about 55 bulk oxide glasses at room temperature, it gave a median 0.8 of the measured value, and 0.65 to 1.1 for eight in ten. About a quarter of those were measured as diffusivities, which we multiplied by our own heat capacities. For 19 oxide and nitride films the median was 0.8 too, but that range was 0.5 to 1.6, and it predicted the changes between one laboratory's films no better than assuming none. In–Zn and In–Ga–Zn oxides read 0.45 to 0.75, and no oxide of Hf or Zr could be checked. Other temperatures are nearly unchecked, and the cold values can be much lower still, as Si₃N₄'s was at 100 K.", "at_300_k_w_per_m_k": 0.863, "along_x_y_and_z_at_300_k_w_per_m_k": [0.868, 0.891, 0.832], "by_temperature_w_per_m_k": {"100 K": 0.359, "150 K": 0.534, "200 K": 0.677, "250 K": 0.784, "300 K": 0.863, "400 K": 0.965, "500 K": 1.02, "600 K": 1.06}}, "dielectric_response": {"method": "Perturbation theory in r²SCAN+rVV10 by our DFT code, on a shifted 2×2×2 mesh, with the ions' part from the harmonic modes at Γ. One soft mode can dominate that part in a cell.", "known_error": "These weren't themselves checked against measurements. In 356 oxide cells both constants were a median 2% above those of a method in VASP, whose static constant erred by about 25% against measured oxides. That one was 1.6 to 1.8 times too high for five of nine films with much La or Zr, and only 0.4 to 0.6 of the four highest measured constants, those of Nb₂O₅, SrTa₂O₆, LaLuO₃ and a bismuth borate.", "electronic_dielectric_constant": 3.98, "static_dielectric_constant": 15.7, "mean_born_charges_e": {"Al": 3.09, "Hf": 4.8, "O": -2.29, "Ti": 4.48}}, "run_times": ["r²SCAN+rVV10 relaxation, perturbation theory with a field and Allen–Feldman sums in our DFT code (102 atoms): 567 s on 16 vCPUs (AMD EPYC)."]}